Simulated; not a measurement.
{"formula": "Ca2Pt6Ge", "space_group": "C2/m", "property": "band gap", "method": {"name": "HSE06, without phonons or spin–orbit coupling", "program": "dft", "known_error": "In our tests HSE06 closed several narrow gaps, of up to 0.3 eV, and an optical one of 0.75 eV. A zero can also be false where the real crystal has a lower symmetry."}, "values": {"band_gap_eV": 0.0, "band_gap_with_spin_orbit_eV": null}, "structure": {"cell": {"a": 9.606, "b": 5.561, "c": 6.259, "beta": 103.95}, "sites": [["Ca", "4i", 0.356, 0, 0.139], ["Pt", "4i", 0.1157, 0, 0.6877], ["Pt", "8j", 0.1375, 0.2569, 0.3109], ["Ge", "2a", 0, 0, 0]], "relaxed_in": "r²SCAN", "starting_structure": "a calculated one from the Alexandria database"}, "ground_state": {"method": "r²SCAN", "program": "dft", "energy_above_hull_meV_per_atom": 19, "band_gap_eV": 0.0, "band_gap_with_spin_orbit_eV": 0.0, "magnetic_order": "none"}, "notes_on_the_results": {"notes": ["HSE06 with spin–orbit coupling wasn't run, since so plain a metal would have no gap with it either."]}, "run_times": {"this_property": ["HSE06 single point with band energies (9 atoms, 100 k-points, bands at 7 k-points): 37 s on 16 vCPUs (AMD EPYC)."]}}